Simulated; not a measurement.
{"subject": "Segregation of Ta to the coincidence interface of Rh(111) with two sheets of graphene", "series": ["Guests at the coincidence interface of Rh(111) with two sheets of graphene, in which the guest changes", "Ta at the interfaces of Rh (fcc), in which the other material or the faces that meet changes"], "method": "Plane-wave PAW r²SCAN+rVV10, at a cutoff of 450 eV, with no spin–orbit coupling, zero-point energy or entropy. The periodic cell has 155 sites and one guest for every 0.81 nm² of the interface, 9.7 Å from its images. Its size is fixed, and its second interface, whose atoms are held, is 15.8 Å away across the Rh. The learned potential PET-MAD proposed forms at the interface from 25 starts. r²SCAN+rVV10 relaxed 7 of those forms, mostly the likeliest to be lowest. The perfect crystal, in a cell of 108 sites, was searched likewise. The starts had the guest both on sites and in holes, and an atom that it replaces goes to the perfect crystal. A guest beside a vacancy wasn't tried, and a large one may lie lower there. Nor was it tried on the sites of the C or inside that, where it may lie lower. Relaxations ran to 0.015 eV/Å, looser than the program's default, on 6 k-points with a Gaussian smearing of 0.25 eV. Each energy is a single point on 35 k-points, at a smearing of 0.15 eV, with a search for lower electronic states, extrapolated to no smearing. In those the program solves a few k-points and interpolates to the rest, which isn't its default, and the search's trials take a coarser mesh. The other cells' meshes are about as dense. The other methods are such single points on r²SCAN+rVV10's lowest structures, scaled to their own volume of Rh: rev-vdW-DF2 (390 eV, lengths × 1.0064) and RPBE+D4 (390 eV, lengths × 0.995). Neighbours are an element's atoms up to 1.25 times as far as its nearest. A segregation energy is a form's energy less that of the guest's lowest form in the perfect crystal, so a negative one means that the interface binds it. Whether the guest would dissolve or precipitate isn't tested.", "known_errors": "In our tests on 6 cases at interfaces, twice the area moved the lowest segregation energy by 0.04 eV on average (8% of the mean size, and at most 0.11 eV), and the change in the work of separation by 0.07 eV on average (8% of the mean size, and at most 0.18 eV). Harder searches on other potentials found a form over 0.05 eV lower, in the bulk or at the interface, in none of 20 random cases, and on the faces in 4 of 20. None of those tests had a compound wire or SiO2. ", "lab_check": "Too few measurements could be compared to pass or fail our segregation energies at interfaces. Against the only one, a loosely measured enthalpy at Al's interface with Al₂O₃, r²SCAN bound the guest too weakly, by 57% of the measured size.", "clean_interface": {"method": "r²SCAN+rVV10", "surface_cells_of_wire_and_partner": [13, 16], "angle_between_their_shortest_lattice_vectors_deg": 13.9, "wire_strain_percent": 0, "partner_principal_strains_percent": [-1.6, -1.6], "wire_thickness_A": 15.8, "partner_thickness_A": 6.4, "wire_atoms_in_a_full_layer": 13, "wire_atoms_added_at_the_interface": 0, "wires_outer_layers": [{"atoms": 13, "spacing_from_the_partners_first_layer_A": 3.16}], "pairs_across_the_interface": {"Rh-C": {"shortest_A": 2.91}}, "work_of_separation_J_m2": 0.61, "work_of_parting_one_layer_within_the_wire_J_m2": 5.23, "found_by": "learned potentials' searches over translations and the number of the wire's atoms, with the lowest forms relaxed in r²SCAN+rVV10. The orientation and termination were chosen, and the interface was kept sharp."}, "doubts": ["Some of these results are doubtful; see the notes after them."], "in_the_perfect_crystal": [{"form": "in place of Rh", "r²SCAN+rVV10": {"site_without_the_guest": {"neighbours": "12 Rh at a mean 2.68 Å", "Voronoi_volume_A3": 13.6}, "guest_to_neighbours_A": {"Rh": [2.68, 2.68, 2.68, 2.68, 2.68, 2.68, 2.68, 2.68, 2.68, 2.68, 2.68, 2.68]}, "guest_Voronoi_volume_A3": 13.6, "largest_move_of_the_host_A": 0.03, "guest_Bader_charge_e": 1.62, "guest_Hirshfeld_moment_muB": 0.0}, "rev-vdW-DF2": {"guest_Hirshfeld_moment_muB": 0.0}, "RPBE+D4": {"guest_Hirshfeld_moment_muB": 0.0}}], "at_the_interface": [{"form": "in place of Rh, 3.7 Å from the plane", "such_places_per_nm2": 3.71, "r²SCAN+rVV10": {"site_without_the_guest": {"neighbours": "12 Rh at a mean 2.67 Å", "Voronoi_volume_A3": 13.4}, "guest_to_neighbours_A": {"Rh": [2.61, 2.61, 2.62, 2.67, 2.67, 2.67, 2.67, 2.67, 2.67, 2.74, 2.74, 2.74]}, "guest_Voronoi_volume_A3": 13.5, "largest_move_of_the_host_A": 0.05, "guest_Bader_charge_e": 1.67, "guest_Hirshfeld_moment_muB": 0.0, "segregation_energy_eV": -0.48}, "rev-vdW-DF2": {"guest_Hirshfeld_moment_muB": 0.0}, "RPBE+D4": {"guest_Hirshfeld_moment_muB": 0.0}}, {"form": "in place of Rh, 3.7 Å from the plane", "such_places_per_nm2": 3.71, "r²SCAN+rVV10": {"site_without_the_guest": {"neighbours": "12 Rh at a mean 2.67 Å", "Voronoi_volume_A3": 13.4}, "guest_to_neighbours_A": {"Rh": [2.61, 2.62, 2.62, 2.67, 2.67, 2.67, 2.67, 2.67, 2.67, 2.73, 2.74, 2.74]}, "guest_Voronoi_volume_A3": 13.5, "largest_move_of_the_host_A": 0.06, "guest_Bader_charge_e": 1.67, "guest_Hirshfeld_moment_muB": 0.0, "segregation_energy_eV": -0.47}}, {"form": "in place of Rh, 3.7 Å from the plane (the tightest site)", "such_places_per_nm2": 3.71, "r²SCAN+rVV10": {"site_without_the_guest": {"neighbours": "12 Rh at a mean 2.67 Å", "Voronoi_volume_A3": 13.4}, "guest_to_neighbours_A": {"Rh": [2.61, 2.62, 2.62, 2.67, 2.67, 2.67, 2.67, 2.67, 2.67, 2.73, 2.74, 2.74]}, "guest_Voronoi_volume_A3": 13.5, "largest_move_of_the_host_A": 0.08, "guest_Bader_charge_e": 1.67, "guest_Hirshfeld_moment_muB": 0.0, "segregation_energy_eV": -0.45}}, {"form": "in place of Rh, 3.7 Å from the plane", "such_places_per_nm2": 3.71, "r²SCAN+rVV10": {"site_without_the_guest": {"neighbours": "12 Rh at a mean 2.67 Å", "Voronoi_volume_A3": 13.4}, "guest_to_neighbours_A": {"Rh": [2.62, 2.62, 2.63, 2.67, 2.67, 2.67, 2.67, 2.67, 2.67, 2.74, 2.74, 2.74]}, "guest_Voronoi_volume_A3": 13.5, "largest_move_of_the_host_A": 0.1, "guest_Bader_charge_e": 1.66, "guest_Hirshfeld_moment_muB": 0.0, "segregation_energy_eV": -0.45}}, {"form": "in place of Rh, 3.7 Å from the plane", "such_places_per_nm2": 1.24, "r²SCAN+rVV10": {"site_without_the_guest": {"neighbours": "12 Rh at a mean 2.67 Å", "Voronoi_volume_A3": 13.4}, "guest_to_neighbours_A": {"Rh": [2.61, 2.62, 2.62, 2.67, 2.67, 2.67, 2.67, 2.67, 2.67, 2.73, 2.73, 2.73]}, "guest_Voronoi_volume_A3": 13.5, "largest_move_of_the_host_A": 0.04, "guest_Bader_charge_e": 1.67, "guest_Hirshfeld_moment_muB": 0.0, "segregation_energy_eV": -0.45}}, {"form": "in place of Rh, 1.6 Å from the plane", "such_places_per_nm2": 1.24, "r²SCAN+rVV10": {"site_without_the_guest": {"neighbours": "9 Rh at a mean 2.68 Å and 4 C at a mean 3.20 Å", "Voronoi_volume_A3": 15.5}, "guest_to_neighbours_A": {"Rh": [2.62, 2.62, 2.62, 2.68, 2.68, 2.68, 2.69, 2.69, 2.7], "C": [2.94, 3.3, 3.33, 3.34]}, "guest_Voronoi_volume_A3": 15.4, "largest_move_of_the_host_A": 0.06, "guest_Bader_charge_e": 1.51, "guest_Hirshfeld_moment_muB": 0.0, "segregation_energy_eV": 0.44}}, {"form": "in place of Rh, 1.6 Å from the plane (the roomiest site)", "such_places_per_nm2": 3.71, "r²SCAN+rVV10": {"site_without_the_guest": {"neighbours": "9 Rh at a mean 2.67 Å and 9 C at a mean 3.74 Å", "Voronoi_volume_A3": 16.2}, "guest_to_neighbours_A": {"Rh": [2.6, 2.61, 2.61, 2.68, 2.68, 2.68, 2.68, 2.68, 2.69], "C": [3.4, 3.46, 3.59, 3.7, 3.75, 3.82, 3.92, 4.03]}, "guest_Voronoi_volume_A3": 16.2, "largest_move_of_the_host_A": 0.15, "guest_Bader_charge_e": 1.5, "guest_Hirshfeld_moment_muB": 0.0, "segregation_energy_eV": 0.46}}], "lowest_form": {"segregation_energy_eV": {"r²SCAN+rVV10": -0.48, "rev-vdW-DF2": -0.43, "RPBE+D4": -0.54}, "agreement": "The methods agree on the sign. In r²SCAN+rVV10, rev-vdW-DF2 and RPBE+D4 the interface binds the guest. They span 0.11 eV, or 20% of the largest."}, "cohesion": {"method": "The cell is parted between its two materials by 13 Å of vacuum, with a dipole correction, and relaxed. The change in the work of separation is the guest's energy on the faces less that in its lowest form at the interface (Rice and Wang's measure), so a positive one strengthens it and a negative one embrittles it. This is ideal brittle parting, with no plasticity, and it matters only as far as the guest gathers there. r²SCAN+rVV10 relaxed 5 of the potential's forms on the faces. The two materials stay joined at the cell's second interface.", "lab_check": "This sort missed its lab check, of the sign of a guest's effect on adhesion. With the guest in the lowest form that counted on either face, r²SCAN (in some cases r²SCAN+rVV10) had the right sign in 12 of 13 cases where it lowers a measured adhesion, and in 6 of 11 where it raises one (3 of 11 before we found values on oxides' faces unsound, and stopped counting them). With the guest kept on the wire's face those were 9 of 13 and 9 of 11. Most of the measurements are loose, and a bare face can be far more reactive than a real one.", "doubts": ["Some of these results are doubtful; see the notes after them."], "with_the_guest_on_the_face_of_the_wire": {"form": "in place of Rh, 2.1 Å beneath the outermost plane of the face of Rh", "r²SCAN+rVV10": {"site_without_the_guest": {"neighbours": "12 Rh at a mean 2.67 Å", "Voronoi_volume_A3": 13.4}, "guest_to_neighbours_A": {"Rh": [2.61, 2.62, 2.62, 2.67, 2.67, 2.67, 2.67, 2.67, 2.67, 2.74, 2.74, 2.74]}, "guest_Voronoi_volume_A3": 13.5, "largest_move_of_the_host_A": 0.62, "guest_Bader_charge_e": 1.67, "guest_Hirshfeld_moment_muB": 0.01, "change_in_work_function_eV": -0.05, "segregation_energy_eV": -0.43}, "rev-vdW-DF2": {"guest_Hirshfeld_moment_muB": 0.0}, "RPBE+D4": {"guest_Hirshfeld_moment_muB": 0.0}, "change_in_work_of_separation_eV_per_guest": {"r²SCAN+rVV10": 0.05, "rev-vdW-DF2": 0.03, "RPBE+D4": 0.13}, "at_this_coverage": {"r²SCAN+rVV10": {"J_m2": 0.01, "percent_of_the_clean_work": 1.6}}, "agreement": "In RPBE+D4 it raises the work of separation of the interface. In r²SCAN+rVV10 and rev-vdW-DF2 the value is within 0.05 eV of zero. They span 0.10 eV, or 77% of the largest."}, "with_the_guest_on_the_face_of_the_other_material": {"form": "added, 1.7 Å beyond the outermost plane of the face of C", "r²SCAN+rVV10": {"guest_to_neighbours_A": {"C": [2.37, 2.37, 2.37, 2.37, 2.39, 2.4]}, "largest_move_of_the_host_A": 0.44, "guest_Bader_charge_e": 0.78, "guest_Hirshfeld_moment_muB": 3.13, "change_in_work_function_eV": -0.11, "segregation_energy_eV": 8.91}, "rev-vdW-DF2": {"guest_Hirshfeld_moment_muB": 2.95}, "RPBE+D4": {"guest_Hirshfeld_moment_muB": 2.98}, "change_in_work_of_separation_eV_per_guest": {"r²SCAN+rVV10": 9.39, "rev-vdW-DF2": 9.23, "RPBE+D4": 8.94}, "at_this_coverage": {"r²SCAN+rVV10": {"J_m2": 1.86, "percent_of_the_clean_work": 305.3}}, "agreement": "The methods agree on the sign. In r²SCAN+rVV10, rev-vdW-DF2 and RPBE+D4 it raises the work of this parting, which isn't the easiest. They span 0.45 eV, or 5% of the largest."}, "notes_on_the_results": {"doubts": ["The host's moves on the faces count from a stored cell, which moves by up to 0.3 Å with no guest.", "In r²SCAN+rVV10, on the faces, the cell without the guest is magnetic, which may be an artefact.", "In RPBE+D4, on the faces, the program questioned a state or an energy (dispersion_reference_change)."]}}, "structure": {"about": "The lowest form at the interface, relaxed in r²SCAN+rVV10, in Å, from the guest outwards. The interface is normal to z.", "cell": [[9.375, 2.32, 0.0], [-6.696, 6.959, 0.0], [0.0, 0.0, 22.198]], "atoms": "Ta 0.00 0.00 0.00; Rh 1.34 -0.78 2.10; Rh 0.00 1.56 2.10; Rh -1.35 -0.77 2.11; Rh -2.67 0.00 -0.09; Rh -1.33 2.31 -0.09; Rh -1.34 -2.31 -0.08; Rh 1.33 -2.31 -0.09; Rh 1.34 2.31 -0.09; Rh 2.67 0.00 -0.08; Rh 0.00 -1.54 -2.26; Rh -1.33 0.77 -2.26; Rh 1.34 0.77 -2.26; Rh 2.67 1.54 2.07; Rh 0.01 -3.08 2.08; Rh -2.67 1.54 2.07; Rh -2.67 -1.54 -2.26; Rh 2.67 -1.54 -2.26; Rh 0.00 3.09 -2.26; Rh 2.68 -3.11 2.05; Rh 4.03 -0.78 2.06; Rh -1.35 3.87 2.07; Rh 1.36 3.88 2.06; Rh -4.04 -0.78 2.06; Rh -2.68 -3.11 2.08; Rh -4.00 2.30 -0.09; Rh 4.00 -2.30 -0.09; Rh -1.34 -3.87 -2.25; Rh -2.68 3.10 -2.25; Rh -4.02 0.77 -2.25; Rh 1.34 -3.87 -2.25; Rh 4.02 0.78 -2.25; Rh 2.68 3.10 -2.25; Rh -1.33 -0.77 -4.46; Rh 1.34 -0.77 -4.46; Rh 0.00 1.55 -4.46; C 0.36 -0.23 5.35; C -0.98 0.16 5.29; Rh -5.38 0.00 -0.09; Rh 5.39 0.00 -0.09; Rh -2.69 1.56 -4.47; Rh 0.00 -3.11 -4.47; Rh 2.69 1.55 -4.48; C 0.69 -1.58 5.29; C -1.98 -0.80 5.15; C 1.36 0.74 5.41; C -1.31 1.51 5.30; C -1.65 -2.16 5.08; C -0.31 -2.54 5.16; C 1.03 2.09 5.35; C -0.31 2.48 5.28; Rh -5.35 1.54 2.05; C 2.03 -1.96 5.30; C 2.70 0.36 5.35; Rh 5.36 -1.54 -2.25; Rh -4.01 -0.77 -4.45; Rh 2.68 -3.09 -4.45; Rh -1.34 3.86 -4.45; Rh 1.34 3.86 -4.46; Rh 4.01 -0.77 -4.46; Rh -2.67 -3.09 -4.46; C -3.32 -0.42 5.16; C 3.04 -1.00 5.28; C -2.65 1.90 5.26; C 2.03 3.06 5.29; C -0.65 3.83 5.15; C -3.66 0.93 5.25; C -2.65 -3.12 5.00; C 0.03 -3.90 5.17; C 3.71 1.32 5.29; C 2.37 -3.32 5.26; Rh 0.00 0.00 -6.65; C -2.99 3.25 5.24; C -4.33 -1.38 5.15; C 4.37 -1.38 5.15; Rh -6.68 2.35 -0.09; Rh 6.69 -2.34 -0.09; Rh -5.35 1.55 -4.45; Rh -2.67 0.00 -6.65; Rh -1.33 2.32 -6.65; Rh 1.34 -2.31 -6.65; Rh -1.34 -2.32 -6.65; Rh 1.34 2.32 -6.66; Rh 2.68 0.00 -6.66; C -5.00 1.32 5.27; C 5.38 -0.42 5.07; C 4.71 -2.74 5.16; C -5.33 2.67 5.25; C -6.00 0.35 5.31; Rh -4.01 2.32 -6.65; Rh 4.02 -2.32 -6.65; Rh -5.36 -0.01 -6.65; Rh 5.36 0.00 -6.65; C -0.67 -1.16 8.45; C -1.67 -2.12 8.20; C -1.01 0.18 8.65; C 0.66 -1.55 8.64; C -3.01 -1.73 8.20; Rh 0.01 -1.54 -8.82; C 7.06 -2.16 5.08; Rh 1.34 0.78 -8.83; C -2.34 0.57 8.64; Rh -1.35 0.78 -8.83; C -0.01 1.17 8.90; C -0.33 2.53 8.64; C -1.33 -3.48 8.20; C 1.34 0.77 8.93; C 1.68 -0.59 8.90; C -3.35 -0.39 8.46; C 0.67 3.49 8.45; C 0.99 -2.90 8.66; C 3.03 -0.97 8.65; C -1.66 2.91 8.66; C 0.00 -3.86 8.46; Rh -2.68 -1.53 -8.81; Rh 0.00 3.08 -8.82; Rh 2.68 -1.56 -8.83; C 4.03 0.00 8.45; C 2.36 1.75 8.90; C 2.01 3.11 8.65; C -7.68 2.09 5.16; C 3.70 1.35 8.64; C -2.66 1.93 8.91; C 3.36 -2.31 8.64; Rh -4.02 0.78 -8.81; Rh -2.68 3.09 -8.81; Rh -6.70 2.32 -6.65; Rh 1.35 -3.87 -8.81; Rh -1.32 -3.87 -8.81; Rh 6.70 -2.32 -6.65; Rh 4.01 0.78 -8.82; Rh 2.70 3.10 -8.83; C 2.35 -3.27 8.91; C 5.35 -0.38 8.20; C -4.68 -0.01 8.66; C 4.69 -2.70 8.46; C -4.01 2.32 8.96; C 5.69 -1.74 8.20; C -5.03 1.34 8.91; Rh 5.35 -1.55 -8.81; C -6.37 1.75 8.64; C 7.04 -2.13 8.20; Rh -1.34 -0.79 -10.96; Rh -0.01 1.53 -11.03; Rh 1.36 -0.78 -11.03; Rh -0.01 -3.10 -10.96; Rh -2.66 1.56 -11.03; Rh 2.67 1.56 -11.03; Rh -2.68 -3.09 -10.93; Rh -4.00 -0.78 -10.96; Rh 1.33 3.88 -10.96; Rh -1.34 3.89 -10.96; Rh 4.04 -0.76 -10.96; Rh 2.66 -3.09 -11.03; Rh -5.35 1.52 -11.03"}, "notes_on_the_results": {"doubts": ["In RPBE+D4, at the interface, the program questioned a state or an energy (dispersion_reference_change)."]}, "run_times": ["r²SCAN+rVV10 stresses of the perfect crystal, for its lattice, in the DFT code (1 atoms): 10 s on 16 vCPUs (AMD EPYC).", "relaxations with the learned potential PET-MAD, which propose the guest's sites, 3 runs (108 to 155 atoms): 120 to 303 s each on 16 vCPUs (AMD EPYC).", "r²SCAN+rVV10 relaxation, 13 runs (108 to 155 atoms): 190 to 2,332 s each on 8 vCPUs (AMD EPYC, AMD EPYC 9755, Intel Xeon, Intel Xeon 6975P-C, Intel Xeon Platinum 8259CL).", "r²SCAN+rVV10 single point, with a search for lower electronic states, in the DFT code, 2 runs (108 to 155 atoms): 332 to 2,381 s each on 16 vCPUs (AMD EPYC).", "r²SCAN+rVV10 single point, with a search for lower electronic states, in the DFT code, 11 runs (108 to 156 atoms): 34 to 109 s each on one H100.", "rev-vdW-DF2 stresses of the perfect crystal, for its lattice, in the DFT code (1 atoms): 8 s on 16 vCPUs (AMD EPYC).", "rev-vdW-DF2 single point, with a search for lower electronic states, in the DFT code, 4 runs (108 to 156 atoms): 22 to 34 s each on one H100.", "rev-vdW-DF2 single point, with a search for lower electronic states, in the DFT code, 3 runs (108 to 155 atoms): 19 to 27 s each on one H200.", "RPBE+D4 stresses of the perfect crystal, for its lattice, in the DFT code (1 atoms): 10 s on 16 vCPUs (AMD EPYC).", "RPBE+D4 single point, with a search for lower electronic states, in the DFT code, 4 runs (108 to 156 atoms): 22 to 46 s each on one H100.", "RPBE+D4 single point, with a search for lower electronic states, in the DFT code, 3 runs (108 to 155 atoms): 18 to 25 s each on one H200.", "r²SCAN+rVV10 relaxation (155 atoms): 44 s on one H200.", "r²SCAN+rVV10 relaxation, 11 runs (155 to 156 atoms): 21 to 79 s each on one H100.", "r²SCAN+rVV10 single point, with a search for lower electronic states, in the DFT code (155 atoms): 114 s on one H200."]}